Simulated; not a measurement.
{"film": "amorphous In–Ga–Zn oxide (In:Ga:Zn = 2:1:2)", "defect": "an oxygen vacancy", "method": "Plane-wave PAW DFT in VASP 6.6.1, with the potentials In_d, Ga_d_GW, Zn, O and H, at 450 eV, in a periodic amorphous cell of about 72 metal atoms, made self-consistent at the one k-point (¼, ¼, ¼). Each run begins with a rough one in PBEsol, which in a charged cell gives a BRMIX warning, as it starts from neutral atoms. Every run is a single point at a structure that r²SCAN relaxed in our DFT code, in a cell that a learned potential had quenched. A defect's structure is a minimum from a search about one site. It needn't be the lowest there, nor its charge the stable one. The cell has one defect for about 100 O, and a uniform background cancels any charge. Its O are matched to the perfect film's by the least movement, which also names any vacant site, and a distance from the defect is from the nearest of that site and its H. r²SCAN and LAK are meta-GGAs, and HSE06 is a screened hybrid. A shift is a core electron's binding energy, as XPS sees it, less its element's mean in the perfect cell. An initial-state shift has no hole, and is that of the depth of r²SCAN's 1s level, for the metals too. A shift with the hole comes from the cost in total energy of taking an electron from one atom's O 1s, In 3d, Ga 2p or Zn 2p shell and out of the cell, while the valence electrons relax, without spin, and the atoms and the other core electrons are held. That cost less the 1s level's depth is set against its mean over eight O, or two atoms of that metal, drawn at random from the perfect cell, and the difference is added to the initial-state shift. A defect's cell is aligned with the perfect one on the levels of the half of the atoms that lie furthest from the defect. The atoms described are any hydroxyl's O, the nearest metal to any H on metal and, where electrons are trapped, the nearby metal or pair of metals whose spheres gain most s electrons in r²SCAN. Beside an H, those must also match the metals that hold the electrons in our DFT code. If that leaves no O or no metal, the most changed one is added, which is that within 4 Å whose 1s level the defect moves most, up or down. In, Ga and Zn count as bonded to O within 2.65, 2.35 and 2.5 Å, and to H within 2.45, 2.2 and 2.25, and H to O within 1.3.", "film's_making": "The film is modelled by 7 cubic, periodic and stoichiometric cells of 161 atoms, with no surface and no hydrogen of their own. A learned potential cooled each from a melt, at 10 K/ps from 1,900 to 700 K, at no pressure. 1 more of this film's cells was dropped for beginning to crystallise. r²SCAN relaxed the cells to zero pressure, though a cube keeps a shear stress of about 1 GPa, and aged them: it put a vacancy (neutral, and +2) or a proton at each O, or a hydride beside each metal atom, relaxed, undid that and relaxed again, and kept any form that was over 0.04 eV lower with no O–O or metal–metal bond. A wider search can still find lower ones. A sputtered or ALD film isn't made so, and its structure may differ.", "known_errors": "An initial-state shift can have the wrong sign beside a defect: in our first 450 or so defects, r²SCAN's hole added 0.4 to 1.0 eV at a hydroxyl, and took 0.3 to 1.0 eV from a metal with trapped electrons, 0.2 ± 0.1 from a hydride's metal and 0.1 ± 0.2 from an O beside a vacancy. Beside a charged defect that was alone, with no free carriers, the shifts would be roughly 0.2 eV higher for each positive charge and lower for each negative one, which can be 100% of them, and that isn't added. The few drawn atoms leave the zero of the shifts with a hole unsure by about 0.04 eV, or 8% of a shift of 0.5 eV. In five defects' cells, a cutoff of 600 eV or four k-points moved r²SCAN's shifts by at most 0.01 eV, or 2% of their mean size. Between gases, such shifts were within about 5% of those of PySCF with all electrons, though each metal had only two or three gases. No larger cell was tried, and no second code has repeated a film.", "lab_check": "Against hydroxyls' measured O 1s shifts in eight crystalline hydroxides and oxyhydroxides, r²SCAN's were 14% (0.16 eV) off on average, mostly too small, which passes our bar of 25%. LAK's and HSE06's were 12% off. In amorphous InGaZnO₄, ZnGa₂O₄ and ZnAl₂O₄, seven separations of O 1s from a metal's line, less the same in that metal's own oxide, were 92% (0.23 eV) off in r²SCAN, which misses that bar, though the sources themselves scatter by 0.1 to 0.3 eV. The shifts of metal–metal bonds in GaSe and InSe had the right sign and were 33% too small, but are too few for a test. No shift at a vacancy or a hydride was checked.", "series": "XPS shifts: oxygen vacancies in amorphous In–Ga–Zn oxide (In:Ga:Zn = 2:1:2)", "cell": {"name": "cell 2, site 106", "atoms_with_no_defect": "In28 Ga14 Zn28 O91", "side_Å": 12.71, "film's_density_g/cm³": 6.03}, "charge": "+2", "metals_about_the_vacant_site_in_the_perfect_film": "Ga2Zn", "atoms_within_4_Å_of_the_defect_or_described_below,_by_their_numbers_in_this_cell,_xyz_in_Å": "the vacant site: 0.00 0.00 0.00; O 101: -1.38 0.91 0.64; Zn 47: -1.90 -0.92 0.29; Ga 38: -0.15 1.36 1.89; Ga 30: 1.66 -1.59 -1.64; O 152: 0.92 0.10 2.72; O 91: -2.40 -0.09 -1.61; O 114: 1.94 -2.25 0.02; O 143: 2.26 0.14 -1.95; O 115: 0.00 -2.06 -2.17; Zn 62: 0.34 -1.75 2.51; O 78: -0.21 2.67 -1.57; In 10: -2.25 1.95 -0.96; O 134: -1.70 -1.39 2.33; O 126: 0.79 2.83 1.45; In 12: 0.91 1.57 -2.97; O 116: -2.42 -2.71 -0.31; Zn 48: 0.80 3.65 -0.30; Zn 58: -1.67 -0.54 -3.38; O 147: -0.08 -3.55 1.80", "atoms": [{"line": "O 1s of atom 91", "is": "the most changed O within 4 Å", "neighbours_(and_how_many_O_each_metal_has)": "Zn at 1.97 Å (4 O), In at 2.13 Å (6 O), Zn at 2.13 Å (4 O), In at 2.15 Å (5 O)", "from_the_defect_Å": 2.89, "in_the_perfect_film": "Zn at 2.02 Å (4 O), Zn at 2.03 Å (4 O), In at 2.19 Å (6 O), In at 2.19 Å (6 O)", "moved_from_there_Å": 0.19, "initial-state_shift_in_r²SCAN_eV": -0.34, "of_which_the_change_from_the_perfect_film_eV": -0.41, "shift_with_the_hole_eV": {"r²SCAN": -0.38, "LAK": -0.4, "HSE06": -0.39}}, {"line": "Zn 2p of atom 58", "is": "the most changed metal within 4 Å", "neighbours": "O at 1.93, 1.97, 2.04 and 2.04 Å; nearest metal Zn at 2.97 Å", "from_the_defect_Å": 3.81, "in_the_perfect_film": "O at 1.93, 1.96, 2.02 and 2.04 Å; nearest metal In at 2.97 Å", "moved_from_there_Å": 0.16, "initial-state_shift_in_r²SCAN_eV": -0.15, "of_which_the_change_from_the_perfect_film_eV": -0.25, "shift_with_the_hole_eV": {"r²SCAN": -0.16, "LAK": -0.19, "HSE06": -0.17}}], "other_atoms_within_4_Å": {"columns": "the atom (and its neighbours), its distance from the defect in Å, its initial-state shift in r²SCAN, and the change in that from the perfect film, in eV", "rows": ["O 101 (InGaZn) 1.77 0.00 0.04", "Zn 47 (4 O) 2.13 0.41 0.07", "Ga 38 (4 O) 2.34 -0.08 -0.03", "Ga 30 (4 O) 2.83 0.43 0.24", "O 152 (Ga2Zn) 2.87 0.26 0.09", "O 114 (In2Ga, was In2GaZn) 2.97 0.40 0.15", "O 143 (InGa2Zn) 2.99 0.89 -0.01", "O 115 (InGaZn, was In2GaZn) 2.99 -0.07 -0.08", "Zn 62 (4 O, was 5 O) 3.08 0.49 0.18", "O 78 (In3Zn) 3.10 0.23 0.09", "In 10 (5 O, was 6 O) 3.13 0.08 0.01", "O 134 (In2Zn2) 3.20 0.19 -0.15", "O 126 (InGaZn) 3.27 -0.12 0.06", "In 12 (5 O) 3.48 0.26 -0.17", "O 116 (In4Zn) 3.65 -0.17 -0.03", "Zn 48 (4 O) 3.75 0.19 -0.03", "O 147 (In2Zn2) 3.98 -0.17 0.20"]}, "initial-state_shifts_in_r²SCAN_of_the_cell's_90_O": {"mean_change_from_the_perfect_film_of_the_11_within_4_Å_eV": -0.01, "greatest_eV": {"here": 0.89, "at_the_same_sites_in_the_perfect_film": 0.9}, "number_over_+0.8_eV": {"here": 2, "at_the_same_sites_in_the_perfect_film": 1}}, "rough_addition_to_the_shifts_beside_the_defect_if_it_were_alone,_with_no_background_or_free_carriers,_as_a_point_charge_in_the_film's_calculated_static_permittivity_eV": 0.4, "mean_seconds_for_one_hole_on_16_vCPUs,_with_the_last_two_starting_from_r²SCAN's_orbitals": {"the start in PBEsol": 389, "r²SCAN": 470, "LAK": 585, "HSE06": 3152}, "run_times": ["r²SCAN ground state, with core levels and field gradients, in VASP, 2 runs (160 to 161 atoms): 579 to 639 s each on 16 vCPUs (AMD EPYC).", "single points with a core hole in r²SCAN, then LAK, then HSE06, in VASP, 2 runs (160 atoms): 4,596 to 4,600 s each on 16 vCPUs (AMD EPYC).", "LAK ground state, with core levels and field gradients, in VASP (160 atoms): 685 s on 16 vCPUs (AMD EPYC).", "HSE06 ground state, with core levels and field gradients, in VASP (160 atoms): 2,911 s on 16 vCPUs (Intel Xeon)."]}